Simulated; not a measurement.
{"formula": "AgTi3S6", "space_group": "R-3", "property": "Bader charges", "method": {"name": "r²SCAN, with Bader's analysis of the density", "program": "our DFT code", "known_error": "In our tests on over 100 crystals, our DFT code's and VASP's mean charges of an element differed by 0.01 e in the median, and by about 0.3 e at most, in perchlorates, where our DFT code's match a calculation with all the electrons."}, "notes": ["A Bader charge is not an oxidation state: in a salt it's usually smaller, and in an alloy it also counts how the atoms share the space.", "Our own script averages the atoms' charges, and gives any maximum of the density on a bond between two like atoms of a non-metal or metalloid to those atoms.", "Electrons between the atoms, as in an electride, count as an atom's unless the density has a maximum there."], "values": {"mean_charges_e": {"Ag": 0.58, "Ti": 1.81, "S": -1.0}, "mean_basin_volumes_Å3": {"Ag": 18.1, "Ti": 8.9, "S": 25.2}}, "structure": {"cell": {"a": 5.951, "c": 19.178}, "sites": [["Ag", "3a", 0, 0, 0], ["Ti", "3b", 0, 0, 0.5], ["Ti", "6c", 0, 0, 0.1678], ["S", "18f", 0.0004, 0.3368, 0.0926]], "relaxed_in": "r²SCAN", "starting_structure": "a calculated one from the Materials Project"}, "ground_state": {"method": "r²SCAN", "program": "our DFT code", "energy_above_hull_meV_per_atom": 1, "magnetic_order": "none"}, "run_times": {"this_property": ["Our DFT code, r²SCAN single point with Bader charges (10 atoms, 675 k-points): 11 s on 16 vCPUs (AMD EPYC)."]}}